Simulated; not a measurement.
{"formula": "C16H12FeN8", "space_group": "C2/c", "property": "electric field gradients and quadrupole couplings", "method": {"name": "r²SCAN+rVV10", "program": "dft", "known_error": "In our tests on 74 crystals, 83 quadrupole couplings of various elements lay typically 10% from the measured ones, and within 25% four times in five, though small ones can be far off."}, "notes": ["The gradients are for atoms at rest. Vzz is the tensor's principal value of largest size. A coupling is the size of eQVzz/h, for the isotope's tabulated quadrupole moment Q (Stone, IAEA, INDC(NDS)-0833, 2021). A site's number counts its element's sites in the structure's order.", "Our tests had no ²H, and no ¹⁴N in a molecule. Where water or a CH₃, NH₃ or NH₄ group turns, a measured coupling is an average, and can be far smaller.", "The remaining notes are on the crystal's structure and ground state.", "The gap in r²SCAN+rVV10 is typically 20 to 30% too narrow, by our tests."], "caution": "Some of these results are doubtful; see the notes after them.", "values": {"sites": {"Fe": {"Vzz_1e21_V_per_m2": 3.32, "asymmetry": 0.82}, "C1": {"Vzz_1e21_V_per_m2": 0.95, "asymmetry": 0.29}, "C2": {"Vzz_1e21_V_per_m2": -2.1, "asymmetry": 0.73}, "C3": {"Vzz_1e21_V_per_m2": 3.23, "asymmetry": 0.14}, "C4": {"Vzz_1e21_V_per_m2": 3.05, "asymmetry": 0.17}, "C5": {"Vzz_1e21_V_per_m2": 3.26, "asymmetry": 0.09}, "C6": {"Vzz_1e21_V_per_m2": -2.46, "asymmetry": 0.93}, "C7": {"Vzz_1e21_V_per_m2": -2.32, "asymmetry": 0.25}, "C8": {"Vzz_1e21_V_per_m2": -2.22, "asymmetry": 0.19}, "N1": {"Vzz_1e21_V_per_m2": -5.5, "asymmetry": 0.06, "Vzz_axis": "at 57° to its shortest bond (to C)", "isotope": "14N", "quadrupole_coupling_size_MHz": 2.72, "highest_NQR_line_MHz": 2.08}, "N2": {"Vzz_1e21_V_per_m2": 2.34, "asymmetry": 0.69, "Vzz_axis": "at 89° to its shortest bond (to C)", "isotope": "14N", "quadrupole_coupling_size_MHz": 1.16, "highest_NQR_line_MHz": 1.07}, "N3": {"Vzz_1e21_V_per_m2": 8.09, "asymmetry": 0.44, "Vzz_axis": "at 30° to its shortest bond (to C)", "isotope": "14N", "quadrupole_coupling_size_MHz": 4.0, "highest_NQR_line_MHz": 3.43}, "N4": {"Vzz_1e21_V_per_m2": 2.17, "asymmetry": 0.64, "Vzz_axis": "at 88° to its shortest bond (to C)", "isotope": "14N", "quadrupole_coupling_size_MHz": 1.07, "highest_NQR_line_MHz": 0.974}, "H1": {"Vzz_1e21_V_per_m2": 2.77, "asymmetry": 0.03, "isotope": "2H", "quadrupole_coupling_size_MHz": 0.191, "highest_NQR_line_MHz": 0.145}, "H2": {"Vzz_1e21_V_per_m2": 2.84, "asymmetry": 0.05, "isotope": "2H", "quadrupole_coupling_size_MHz": 0.196, "highest_NQR_line_MHz": 0.15}, "H3": {"Vzz_1e21_V_per_m2": 2.92, "asymmetry": 0.06, "isotope": "2H", "quadrupole_coupling_size_MHz": 0.202, "highest_NQR_line_MHz": 0.154}, "H4": {"Vzz_1e21_V_per_m2": 2.83, "asymmetry": 0.06, "isotope": "2H", "quadrupole_coupling_size_MHz": 0.196, "highest_NQR_line_MHz": 0.15}, "H5": {"Vzz_1e21_V_per_m2": 2.77, "asymmetry": 0.03, "isotope": "2H", "quadrupole_coupling_size_MHz": 0.192, "highest_NQR_line_MHz": 0.145}, "H6": {"Vzz_1e21_V_per_m2": 2.85, "asymmetry": 0.08, "isotope": "2H", "quadrupole_coupling_size_MHz": 0.197, "highest_NQR_line_MHz": 0.152}}}, "structure": {"cell": {"a": 7.905, "b": 15.961, "c": 12.684, "beta": 97.89}, "sites": [["Fe", "4e", 0, 0.1052, 0.25], ["C", "8f", 0.024, 0.2544, 0.5767], ["C", "8f", 0.0754, 0.2744, 0.2232], ["C", "8f", 0.1337, 0.2414, 0.8729], ["C", "8f", 0.1552, 0.346, 0.1912], ["C", "8f", 0.1986, 0.1617, 0.8566], ["C", "8f", 0.2227, 0.3098, 0.8407], ["C", "8f", 0.196, 0.0209, 0.6313], ["C", "8f", 0.1962, 0.0826, 0.473], ["N", "8f", 0.1352, 0.1968, 0.2054], ["N", "8f", 0.1388, 0.0204, 0.1936], ["N", "8f", 0.2274, 0.4328, 0.4317], ["N", "8f", 0.1375, 0.1006, 0.3867], ["H", "8f", 0.0102, 0.227, 0.497], ["H", "8f", 0.0527, 0.3207, 0.5705], ["H", "8f", 0.1025, 0.4071, 0.2032], ["H", "8f", 0.1343, 0.106, 0.88], ["H", "8f", 0.134, 0.2239, 0.6229], ["H", "8f", 0.1788, 0.3729, 0.8522]], "relaxed_in": "r²SCAN+rVV10", "starting_structure": "a measured one from the Crystallography Open Database"}, "ground_state": {"method": "r²SCAN+rVV10", "program": "dft", "energy_above_hull_meV_per_atom": 224, "magnetic_order": "none"}, "notes_on_the_results": {"notes": ["By Löwdin's projections, N1's p orbital along the axis of Vzz holds 1.48 electrons, and the two across it 1.21 each on average; N2's p orbital along the axis of Vzz holds 1.23 electrons, and the two across it 1.35 each on average; N3's p orbital along the axis of Vzz holds 1.11 electrons, and the two across it 1.49 each on average. These counts move charge from anions to cations, so they compare only between sites with like neighbours, and to about 0.03 electron. In our tests such counts followed large changes of a gradient, but not always those of about 10%.", "Where the asymmetry is near 1, Vzz's sign and axis say little.", "The remaining notes are on the crystal's structure and ground state.", "The crystal's relaxation moved far from the starting structure.", "Its volume ends 5% smaller and its cell's c ends 7% shorter than in the measured structure from which it began. The calculation leaves out thermal and zero-point expansion.", "An atom of Fe has a shortest bond of 1.92 Å, against 2.13 in the starting structure. So it may have ended in a lower spin state than the real crystal's, and then the structure, moments and gap aren't the real one's."]}, "run_times": {"this_property": ["r²SCAN+rVV10 single point with electric field gradients (74 atoms, 60 k-points): 40 s on 16 vCPUs (AMD EPYC).", "r²SCAN+rVV10 single point (74 atoms, 60 k-points): 52 s on 16 vCPUs (AMD EPYC).", "Together these used 25 vCPU-minutes."]}}